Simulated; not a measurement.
{"formula": "SrPdGa11", "space_group": "C2/m", "property": "relaxed structure and formation energy", "method": {"name": "r²SCAN", "program": "dft", "known_error": "On alloys and other crystals with few anions or none in our tests, it missed measured formation enthalpies by 0.05 eV per atom and volumes by 1.5% on average. Its competing phases and elements may have used any of our builds. Put on one zero, their energies agreed within 0.13 meV per atom in nine of ten, but about one magnetic run in fifty ended in another state."}, "notes": ["A learned potential took the relaxation's first steps, and DFT finished it. No distortion of lower symmetry was looked for, except any that an order of spins or orbitals brings, so the crystal may be unstable against one.", "The hull is built from a list of measured and predicted phases of these elements, in the same method. Most of those were relaxed by a learned potential and then loosely by DFT, which in a few left the potential's cell as it was.", "In our tests the cohesive energies of 22 transition metals missed by 0.4 eV per atom on average, and a compound carries its elements' errors in proportion.", "The states at the Fermi level are averaged over about 0.1 eV.", "A label such as Ga1 counts that element's sites, in the structure's order.", "The formation energy is relative to fcc Sr (ferromagnetic in r²SCAN, unlike the real metal; the moments lower that metal by about 8 meV per Sr atom), fcc Pd (ferromagnetic in r²SCAN, unlike the real metal; the moments lower that metal by about 10 meV per Pd atom) and α-Ga.", "Our list of phases has no other structure of this formula, so none was compared."], "structure": {"cell": {"a": 5.198, "b": 12.309, "c": 8.132, "beta": 110.24}, "sites": [["Sr", "2a", 0, 0, 0], ["Pd", "2c", 0, 0, 0.5], ["Ga", "2d", 0, 0.5, 0.5], ["Ga", "4e", 0.25, 0.25, 0], ["Ga", "8j", 0.1137, 0.3869, 0.2411], ["Ga", "8j", 0.1677, 0.176, 0.3678]], "relaxed_in": "r²SCAN", "before_relaxation": {"source": "a calculated one from the Alexandria database", "space_group": "C2/m", "cell": {"a": 5.145, "b": 12.537, "c": 8.285, "beta": 108.03}, "sites": [["Sr", "2a", 0, 0, 0], ["Pd", "2c", 0, 0, 0.5], ["Ga", "2d", 0, 0.5, 0.5], ["Ga", "4e", 0.25, 0.25, 0], ["Ga", "8j", 0.115, 0.3905, 0.235], ["Ga", "8j", 0.1691, 0.1774, 0.3643]]}}, "values": {"formation_energy_eV_per_atom": -0.167, "energy_above_hull_meV_per_atom": 132, "cohesive_energy_eV_per_atom": 3.02, "band_gap_eV": 0.0, "states_at_fermi_level_per_eV_per_atom": 0.3, "unenhanced_sommerfeld_coefficient_mJ_per_K2_per_mol_of_atoms": 0.7, "density_g_per_cm3": 6.54, "volume_Å3_per_atom": 18.78, "magnetic_order": "none", "dimensions_of_bonding": 3, "is_polar": false, "nearest_neighbours_Å": {"Ga–Ga": 2.6, "Pd–Ga": 2.6, "Sr–Ga": 3.34}, "neighbours": {"Sr": "16 Ga at 3.34 to 3.55 Å", "Pd": "10 Ga (2 at 2.60, 4 at 2.69 and 4 at 2.73 Å)", "Ga1": "2 Pd at 2.60 Å and 8 Ga at 2.75 Å", "Ga2": "10 Ga at 2.60 to 3.29 Å and 2 Sr at 3.34 Å [distorted icosahedron]", "Ga3": "1 Pd at 2.73 Å, 8 Ga at 2.75 to 3.08 Å and 2 Sr at 3.41 and 3.54 Å", "Ga4": "1 Pd at 2.69 Å, 12 Ga at 2.72 to 3.38 Å and 1 Sr at 3.55 Å"}, "lowest_mixture_of_other_formulas": [{"formula": "SrPdGa6", "space_group": "P4/mmm", "share_of_atoms": 0.615, "formation_energy_eV_per_atom": -0.486, "structure_is_from": "OQMD"}, {"formula": "Ga", "share_of_atoms": 0.385}], "energy_above_that_mixture_meV_per_atom": 132}, "notes_on_the_results": {"notes": ["No moments survive from a start with parallel spins."]}, "run_times": {"relaxation_and_ground_state": ["The learned potential PET-MAD, first guess at the structure, which DFT may not use (13 atoms): 13 s on 4 vCPUs (AMD EPYC).", "r²SCAN single point, 2 runs (13 atoms): 26 s (160 k-points, light settings) and 27 s (45 k-points, spin-polarised) on 4 vCPUs (Intel Xeon).", "r²SCAN single point, 2 runs (13 atoms): 19 s (160 k-points, spin-polarised, light settings) and 44 s (375 k-points) on 16 vCPUs (Intel Xeon).", "r²SCAN relaxation, 2 runs (13 atoms): 24 s (375 k-points, 6 steps) and 35 s (192 k-points, 7 steps) on 16 vCPUs.", "r²SCAN single point with band energies (13 atoms, 192 k-points, bands at 294 k-points): 32 s on 16 vCPUs (Intel Xeon).", "Together these used 45 vCPU-minutes."]}}